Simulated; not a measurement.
{"formula": "YZrB4", "space_group": "Immm", "property": "orbital make-up of the electronic states", "method": {"name": "r²SCAN, with Löwdin's projections of the states", "program": "our DFT code", "known_error": "In our tests on 61 crystals, our DFT code and VASP agreed within 0.05 eV on a centre and 1 point on a share nine times in ten, but another choice of orbitals often changes a share by 10 to 60% of itself, and typically moves a centre by 0.1 eV, or by 0.3 for an early metal's d and 0.7 for a metal's p."}, "notes": ["Our DFT code projects the states on free atoms' orbitals, made orthogonal by Löwdin's method, and our own script averages over energy, so counts and shares are approximate.", "A shell's centre is the mean energy of the middle 80% of its filled states, over all its element's atoms, and its marks are the means around their 10% and 90% points. Its count includes its share of the bonds, so a formally empty shell has one too.", "Energies are from the Fermi level, and states are counted down to −17 eV. A shell may have gaps between its marks, so its centre is a mean and needn't be a level. Weight in a distant band can pull a mark far out, and the centre too.", "Densities of states are of both spins, and are converged to about 5%, except beside narrow peaks and in dips. Those at the Fermi level are averaged over about 0.1 eV, so beside a steep edge they take in its tail.", "The rest of the states lies in shells that aren't named, such as most elements' outer s, or in no orbital, as between the atoms. Most metals' empty p shells aren't projected on, so their neighbours' counts and shares take in part of that weight.", "The d shell of Y is wide enough to take in part of the neighbours' states, so its weight in the filled states and at the Fermi level can be too high."], "values": {"filled_shells": {"Y 4d": {"electrons_per_atom": 2.1, "centre_eV": -3.13, "lower_mark_eV": -8.9, "upper_mark_eV": -0.5}, "Zr 4d": {"electrons_per_atom": 2.8, "centre_eV": -2.48, "lower_mark_eV": -7.6, "upper_mark_eV": -0.4}, "B 2p": {"electrons_per_atom": 2.5, "centre_eV": -3.42, "lower_mark_eV": -7.8, "upper_mark_eV": -1.2}}, "states_at_the_fermi_level_per_eV_per_atom": 0.2, "mean_states_per_eV_per_atom_in_ranges_from_the_fermi_level": {"−1.5 to 0 eV": 0.39, "−0.3 to 0 eV": 0.24, "0 to 0.3 eV": 0.17, "0 to 1.5 eV": 0.12}, "shares_at_the_fermi_level_percent": {"Zr 4d": 41, "Y 4d": 28, "B 2p": 26, "the rest": 4}, "states_at_the_fermi_level_per_eV_per_atom_of_its_element": {"Y 4d": 0.34, "Zr 4d": 0.49, "B 2p": 0.078}}, "structure": {"cell": {"a": 3.226, "b": 5.599, "c": 7.408}, "sites": [["Y", "2a", 0, 0, 0], ["Zr", "2c", 0.5, 0.5, 0], ["B", "8l", 0, 0.3337, 0.2487]], "relaxed_in": "r²SCAN", "starting_structure": "a calculated one from the Alexandria database"}, "ground_state": {"method": "r²SCAN", "program": "our DFT code", "energy_above_hull_meV_per_atom": 32, "magnetic_order": "none"}, "notes_on_the_results": {"notes": ["Within 1.5 eV of the Fermi level the density of states, per eV and atom and averaged over about 0.1 eV, is highest (0.66) at −1.25 eV. Within 1.5 eV of the Fermi level it is lowest (0.067) at +1.10 eV.", "The remaining notes are on the crystal's structure and ground state.", "The crystal lies 32 meV per atom above another structure of this formula, one from OQMD in space group P6/mmm."]}, "run_times": {"this_property": ["Our DFT code, r²SCAN single point with density of states (6 atoms, 13×13×13 k-mesh, 23×23×23 k-mesh for the density of states): 44 s on 16 vCPUs (Intel Xeon)."]}}